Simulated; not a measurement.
{"formula": "Y2PdAu3Ga4", "space_group": "P-4m2", "property": "electric field gradients and quadrupole couplings", "method": {"name": "r²SCAN", "program": "dft", "known_error": "In our tests on 74 crystals, 83 quadrupole couplings of various elements lay typically 10% from the measured ones, and within 25% four times in five, though small ones can be far off."}, "notes": ["Spin–orbit coupling is left out, which can move the gradients at and beside Au. In our tests it moved some heavy elements' by next to nothing, and Bi's in Bi₂Se₃ by over half."], "caution": "Some of these results are doubtful; see the notes after them.", "values": {"sites": null}, "structure": {"cell": {"a": 4.232, "c": 10.736}, "sites": [["Y", "2g", 0, 0.5, 0.2464], ["Pd", "1a", 0, 0, 0], ["Au", "1b", 0.5, 0.5, 0], ["Au", "2g", 0, 0.5, 0.6395], ["Ga", "1c", 0.5, 0.5, 0.5], ["Ga", "1d", 0, 0, 0.5], ["Ga", "2g", 0, 0.5, 0.8702]], "relaxed_in": "r²SCAN", "starting_structure": "a calculated one from the Alexandria database"}, "ground_state": {"method": "r²SCAN", "program": "dft", "energy_above_hull_meV_per_atom": 23, "magnetic_order": "none"}, "notes_on_the_results": {"notes": ["The gradients are for atoms at rest. Vzz is the tensor's principal value of largest size, in 10²¹ V/m², and η its asymmetry. C_Q is the size of eQVzz/h, for ¹⁹⁷Au, which has spin 3/2 and Q = +547 mb (Stone, IAEA, INDC(NDS)-0833, 2021). A site's number counts its element's sites in the structure's order. None is given as a value, since a gradient at Au didn't settle.", "The gradient at Au1 didn't settle, since its Vzz of about −0.52 changes by 0.28 on a coarser mesh of k-points.", "The gradient at Au2 didn't settle, since its Vzz of about −0.64 changes by 0.38 on a coarser mesh of k-points.", "Vzz at other sites: Y +3.16, Pd +0.45, Ga1 −3.23, Ga2 −3.28, Ga3 −0.89. Vzz at Pd is unsure, since it changes much with the k-points.", "At another element's site that isn't called unsure, a coarser mesh of k-points may change the gradient by up to a quarter, or by 0.04 × 10²¹ V/m² where it is small."]}, "run_times": {"this_property": ["r²SCAN single point with electric field gradients (10 atoms, 2,000 k-points, 800 eV cutoff): 74 s on 16 vCPUs (AMD EPYC).", "r²SCAN single point with electric field gradients (10 atoms, 968 k-points, 800 eV cutoff): 2.3 min on 4 vCPUs (AMD EPYC).", "Together these used 29 vCPU-minutes."]}}